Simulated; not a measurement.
{"formula": "C9H11N3O2S", "space_group": "P-1", "property": "Bader charges", "method": {"name": "r²SCAN+rVV10, with Bader's analysis of the density", "program": "our DFT code", "known_error": "In our tests on over 100 crystals, our DFT code's and VASP's mean charges of an element differed by 0.01 e in the median, and by about 0.3 e at most, in perchlorates, where our DFT code's match a calculation with all the electrons."}, "notes": ["Sites are numbered by element in the order of the structure's list, and are given only where an element's atoms differ by 0.05 e or more.", "A Bader charge is not an oxidation state: in a salt it's usually smaller, and in an alloy it also counts how the atoms share the space.", "Our own script averages the atoms' charges, and gives any maximum of the density on a bond between two like atoms of a non-metal or metalloid to those atoms.", "The remaining notes are on the crystal's structure and ground state.", "In a crystal of molecules, the gap in r²SCAN+rVV10 was typically 35 to 45% narrower than by G₀W₀ in our tests."], "structure": {"cell": {"a": 5.933, "b": 8.365, "c": 10.289, "alpha": 79.1, "beta": 73.94, "gamma": 81.18}, "sites": [["C", "2i", 0.0409, 0.44, 0.2255], ["C", "2i", 0.0522, 0.3584, 0.3545], ["C", "2i", 0.2076, 0.0572, 0.1618], ["C", "2i", 0.202, 0.5501, 0.1529], ["C", "2i", 0.2283, 0.3834, 0.4127], ["C", "2i", 0.3451, 0.9607, 0.3691], ["C", "2i", 0.3816, 0.5756, 0.21], ["C", "2i", 0.3922, 0.4905, 0.34], ["C", "2i", 0.4416, 0.3162, 0.8599], ["H", "2i", 0.076, 0.7265, 0.5904], ["H", "2i", 0.0915, 0.5823, 0.8214], ["H", "2i", 0.1215, 0.1535, 0.9828], ["H", "2i", 0.1215, 0.2398, 0.5856], ["H", "2i", 0.1906, 0.0156, 0.4382], ["H", "2i", 0.3125, 0.6992, 0.992], ["H", "2i", 0.3289, 0.8307, 0.3766], ["H", "2i", 0.308, 0.3073, 0.8074], ["H", "2i", 0.5023, 0.9721, 0.3996], ["H", "2i", 0.4691, 0.4899, 0.6165], ["H", "2i", 0.5246, 0.0924, 0.182], ["O", "2i", 0.1815, 0.6307, 0.0287], ["O", "2i", 0.2506, 0.3057, 0.5379], ["N", "2i", 0.2499, 0.1421, 0.0336], ["N", "2i", 0.3713, 0.0437, 0.23], ["N", "2i", 0.4341, 0.2335, 0.9806], ["S", "2i", 0.0515, 0.0253, 0.7732]], "relaxed_in": "r²SCAN+rVV10", "starting_structure": "a measured one from the Crystallography Open Database"}, "values": {"mean_charges_e": {"C": 0.32, "H": 0.24, "O": -1.2, "N": -1.0, "S": -0.13}, "charges_of_unlike_sites_e": {"C1": 0.0, "C2": -0.02, "C3": 0.87, "C4": 0.55, "C5": 0.54, "C6": 0.36, "C7": 0.01, "C8": -0.03, "C9": 0.63, "H1": 0.05, "H2": 0.09, "H3": 0.48, "H4": 0.6, "H5": 0.04, "H6": 0.62, "H7": 0.04, "H8": 0.08, "H9": 0.07, "H10": 0.08, "H11": 0.46, "N1": -0.86, "N2": -1.29, "N3": -0.83}, "mean_basin_volumes_Å3": {"C": 9.2, "H": 4.9, "O": 16.2, "N": 12.4, "S": 30.8}}, "ground_state": {"method": "r²SCAN+rVV10", "program": "our DFT code", "energy_above_hull_meV_per_atom": 226, "magnetic_order": "none"}, "run_times": {"this_property": ["Our DFT code, r²SCAN+rVV10 single point with Bader charges (52 atoms, 84 k-points): 26 s on 16 vCPUs (AMD EPYC)."]}}